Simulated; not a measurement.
{"formula": "CaCuGa4", "space_group": "Cmcm", "property": "electric field gradients and quadrupole couplings", "method": {"name": "r²SCAN", "program": "dft", "known_error": "In our tests on 74 crystals, 83 quadrupole couplings of various elements lay typically 10% from the measured ones, and within 25% four times in five, though small ones can be far off."}, "notes": ["The gradients are for atoms at rest. Vzz is the tensor's principal value of largest size. A coupling is the size of eQVzz/h, for the isotope's tabulated quadrupole moment Q (Stone, IAEA, INDC(NDS)-0833, 2021). A site's number counts its element's sites in the structure's order."], "caution": "Some of these results are doubtful; see the notes after them.", "values": {"sites": {"Ca": {"Vzz_1e21_V_per_m2": 1.45, "asymmetry": 0.1, "isotope": "43Ca", "quadrupole_coupling_size_MHz": 1.43, "highest_NQR_line_MHz": 0.306}, "Cu": {"Vzz_1e21_V_per_m2": -0.15, "asymmetry": 0.8, "Vzz_axis": "along a", "isotope": "63Cu", "quadrupole_coupling_size_MHz": 0.783, "highest_NQR_line_MHz": 0.431}, "Ga1": {"Vzz_1e21_V_per_m2": -3.89, "asymmetry": 0.96, "isotope": "69Ga", "quadrupole_coupling_size_MHz": 16.1, "highest_NQR_line_MHz": 9.19}, "Ga2": {"Vzz_1e21_V_per_m2": -6.78, "asymmetry": 0.07, "isotope": "69Ga", "quadrupole_coupling_size_MHz": 28.0, "highest_NQR_line_MHz": 14.0}, "Ga3": {"Vzz_1e21_V_per_m2": -5.23, "asymmetry": 0.73, "isotope": "69Ga", "quadrupole_coupling_size_MHz": 21.6, "highest_NQR_line_MHz": 11.7}}}, "structure": {"cell": {"a": 4.115, "b": 15.353, "c": 6.738}, "sites": [["Ca", "4c", 0, 0.3779, 0.25], ["Cu", "4c", 0, 0.7252, 0.25], ["Ga", "4a", 0, 0, 0], ["Ga", "4c", 0, 0.5676, 0.25], ["Ga", "8f", 0, 0.1819, 0.0538]], "relaxed_in": "r²SCAN", "starting_structure": "a calculated one from the Alexandria database"}, "ground_state": {"method": "r²SCAN", "program": "dft", "energy_above_hull_meV_per_atom": 46, "magnetic_order": "none"}, "notes_on_the_results": {"notes": ["At Cu, a coarser mesh of k-points changes the gradient by 25%.", "By Löwdin's projections, Cu's d orbitals hold 9.67 electrons, and dxy + dx²−y² − (dxz + dyz)/2 − dz² is +0.01, with z along the axis of Vzz. These counts move charge from anions to cations, so they compare only between sites with like neighbours, and to about 0.03 electron. A positive imbalance makes Vzz more positive, but uneven p orbitals, which aren't counted, often outweigh it.", "At Ca, Ga1, Ga2 and Ga3, a coarser mesh of k-points may change the gradient by up to a quarter, or by 0.04 × 10²¹ V/m² where it is small.", "Where the asymmetry is near 1, Vzz's sign and axis say little."]}, "run_times": {"this_property": ["r²SCAN single point with electric field gradients, 2 runs (12 atoms): 12 s (480 k-points) and 21 s (1,120 k-points) on 16 vCPUs (AMD EPYC).", "r²SCAN single point (12 atoms, 480 k-points): 19 s on 16 vCPUs (AMD EPYC).", "Together these used 14 vCPU-minutes."]}}